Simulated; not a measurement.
{"material": "amorphous Si₆₃C₃₇ at 2.449 g/cm³", "family": "covalent amorphous films", "design": {"base": "C", "second": "Si", "second_percent": 63, "third": null, "third_percent": 0, "fourth": null, "fourth_percent": 0, "packing": 98}, "nominal_atomic_percent": {"C": 37.0, "Si": 63.0}, "method": "One cell of this glass, which learned potentials quenched from the melt and DFT then relaxed. One cell's values scatter about the glass's. Springs hindered gas molecules from forming while it was hot, and where there is Si they also hinder any O from bonding to C or H. The density is an input. So fast a quench leaves far more dangling bonds than a real film has, and the composition may really crystallise or unmix. VASP then calculated the cells in r²SCAN+rVV10 at one k-point, without spin. A cell counts as relaxed if no force is over 0.15 eV/Å. A learned potential proposes how the ions follow a strain or a field, and directions in which it slides are pinned. That can leave one cell's modulus a fifth too high. The moduli are Voigt's averages, an upper bound. Neighbours are counted within 0.4 Å of the sum of their covalent radii but not across four-membered rings, and their means are over the atoms other than hydrogen. The mean bond length averages each kind of bond's median, and leaves out bonds to hydrogen. The formation energy is from the elements' crystals and molecules, whose runs had their own cutoff and k-meshes, with no correction. The electrons' responses are plain r²SCAN's. The spectrum is of independent electrons on a finer mesh, with the empty bands raised by HSE06's shift. The index is at 633 nm, from ε∞ in a finite field, with that spectrum's dispersion. A defect's absorption can pull a cell's index below √ε∞.", "check_against_measurements": {"summary": "Against measurements on deposited films, at their measured densities, this method's mean error, and its root-mean-square error in a change, were: Young's modulus 15% high and 31% (9 cases, and 4 with no value); index 31% high and 76% (10 cases, and 7 with no value); dielectric constant κ 4% low and 23% (13 cases, and 1 with no value). Over amorphous materials of all sorts, they were 1% high and 2% for 50 bond lengths, and 1% high and 13% for 53 coordination numbers. The index did no better than predicting no change. No formation energy or thermal conductivity was compared.", "properties": {"Young's modulus": {"bar": "missed, with an error in a change of 31%, against a bar of 22% and 143% for predicting no change", "least_change_taken_as_resolved": "37%"}, "dielectric constant κ": {"bar": "missed, with an error in a change of 23%, against a bar of 15% and 40% for predicting no change", "least_change_taken_as_resolved": "27%"}, "mean bond length": {"bar": "missed, with an error in a change of 2.7% among films, against a bar of 2% and 22% for predicting no change", "least_change_taken_as_resolved": "4%"}, "mean coordination number": {"bar": "missed, with an error in a change of 13% (15% among films), against a bar of 10% and 69% for predicting no change", "least_change_taken_as_resolved": "17%"}}, "failed": {"refractive index": "an error in a change of 76%, against a bar of 3.5% and 18% for predicting no change"}}, "atoms_in_the_cell": {"C": 37, "Si": 63}, "density_g_per_cm3": 2.449, "youngs_modulus_gpa": 174.026, "mean_coordination": 3.94, "mean_bond_length_angstrom": 2.04, "formation_energy_ev_per_atom": 0.279, "pressure_gpa": -5.044, "bulk_modulus_gpa": 88.034, "shear_modulus_gpa": 74.336, "hse06_gap_between_levels_at_gamma_ev": 0.658, "failures": ["It gave no response to a field. Its ε∞ was very uneven or far too large, as a level in the gap can make it, and is left out."], "structure_from_the_learned_potential": {"cubic_cell_side_angstrom": 11.45, "positions_angstrom": {"C": [[9.173, 7.125, 3.047], [10.198, 8.423, 7.638], [2.114, 6.002, 5.11], [7.785, 8.201, 0.31], [7.634, 4.741, 4.096], [5.694, 9.846, 4.344], [8.177, 9.9, 2.637], [5.531, 1.726, 1.651], [5.164, 9.838, 1.294], [7.724, 7.801, 5.366], [10.299, 6.11, 5.582], [10.538, 4.16, 3.295], [7.044, 11.397, 0.088], [6.958, 8.943, 9.142], [10.094, 9.955, 4.86], [9.242, 10.647, 9.627], [0.586, 6.917, 2.719], [9.457, 4.541, 8.213], [11.43, 3.272, 6.287], [9.932, 6.679, 10.039], [2.228, 8.717, 0.383], [7.52, 3.0, 10.441], [1.117, 8.441, 5.842], [8.112, 2.422, 2.102], [5.043, 6.868, 5.282], [6.974, 5.905, 9.67], [8.29, 10.676, 7.05], [5.833, 4.54, 1.077], [11.133, 0.138, 7.173], [9.129, 1.791, 4.913], [4.859, 7.198, 11.259], [3.136, 8.504, 3.414], [0.752, 5.917, 7.926], [3.416, 6.108, 2.32], [6.166, 7.147, 2.661], [8.955, 1.894, 7.884], [8.367, 5.355, 0.954]], "Si": [[4.532, 6.771, 7.106], [8.62, 6.022, 8.729], [10.534, 7.701, 1.981], [11.396, 10.59, 3.607], [10.101, 5.731, 0.308], [4.12, 8.901, 0.022], [4.512, 3.17, 1.078], [10.796, 4.888, 7.002], [3.536, 6.777, 4.143], [6.639, 11.378, 7.608], [7.354, 10.836, 9.821], [6.675, 1.641, 3.129], [9.406, 5.489, 4.044], [9.079, 7.188, 6.617], [7.307, 1.778, 0.519], [2.745, 4.344, 2.341], [5.069, 6.234, 1.461], [7.061, 10.912, 3.829], [9.708, 2.382, 3.105], [6.621, 6.427, 4.372], [6.608, 7.577, 10.416], [5.948, 2.883, 9.224], [1.98, 8.0, 10.002], [2.563, 0.099, 9.588], [0.295, 5.041, 2.069], [1.675, 4.529, 8.965], [0.368, 3.302, 4.443], [1.344, 10.495, 11.389], [8.736, 11.235, 5.317], [7.801, 7.031, 1.77], [11.308, 7.289, 8.886], [10.442, 10.207, 10.986], [1.848, 9.339, 4.4], [3.648, 9.562, 9.231], [7.481, 4.227, 2.193], [9.515, 0.184, 8.125], [7.467, 2.92, 4.995], [8.701, 9.327, 8.316], [7.115, 9.781, 1.102], [9.216, 3.079, 9.265], [1.247, 1.384, 0.677], [7.15, 2.206, 7.281], [0.191, 2.631, 9.998], [5.227, 0.206, 0.647], [0.347, 1.371, 2.948], [6.01, 8.6, 5.599], [2.226, 7.599, 2.002], [1.023, 1.059, 8.16], [7.149, 4.718, 11.132], [4.92, 9.052, 2.97], [5.401, 5.255, 8.788], [0.493, 6.868, 4.719], [9.928, 10.089, 1.843], [2.05, 6.842, 6.78], [3.615, 6.211, 10.05], [10.204, 1.92, 6.447], [2.447, 4.149, 4.761], [9.584, 8.098, 11.199], [5.54, 9.149, 7.885], [4.091, 1.682, 10.551], [8.781, 8.681, 4.029], [11.088, 9.619, 6.44], [1.747, 3.029, 7.013]]}}, "structure_relaxed_by_dft": {"cubic_cell_side_angstrom": 11.45, "positions_angstrom": {"C": [[9.152, 7.123, 3.057], [10.208, 8.435, 7.645], [2.118, 5.996, 5.116], [7.781, 8.207, 0.314], [7.634, 4.733, 4.08], [5.655, 9.854, 4.363], [8.183, 9.923, 2.639], [5.568, 1.743, 1.649], [5.193, 9.793, 1.318], [7.723, 7.8, 5.372], [10.309, 6.119, 5.57], [10.555, 4.159, 3.292], [6.965, 11.413, 0.068], [6.973, 8.971, 9.143], [10.09, 9.95, 4.852], [9.233, 10.692, 9.63], [0.576, 6.925, 2.729], [9.469, 4.551, 8.182], [0.009, 3.269, 6.284], [9.928, 6.68, 10.044], [2.205, 8.704, 0.377], [7.57, 3.026, 10.408], [1.124, 8.444, 5.843], [8.138, 2.415, 2.077], [5.046, 6.857, 5.258], [6.991, 5.937, 9.664], [8.306, 10.695, 7.047], [5.845, 4.538, 1.07], [11.134, 0.136, 7.132], [9.135, 1.787, 4.876], [4.862, 7.186, 11.273], [3.163, 8.504, 3.402], [0.77, 5.929, 7.93], [3.406, 6.113, 2.305], [6.143, 7.183, 2.671], [8.966, 1.904, 7.853], [8.358, 5.381, 0.96]], "Si": [[4.558, 6.824, 7.063], [8.64, 6.024, 8.728], [10.515, 7.684, 1.982], [11.414, 10.596, 3.608], [10.092, 5.74, 0.307], [4.116, 8.894, 0.037], [4.516, 3.17, 1.108], [10.814, 4.897, 6.994], [3.526, 6.775, 4.133], [6.655, 11.45, 7.597], [7.336, 10.838, 9.821], [6.706, 1.637, 3.126], [9.407, 5.483, 4.037], [9.088, 7.193, 6.616], [7.291, 1.807, 0.489], [2.752, 4.349, 2.361], [5.073, 6.23, 1.462], [7.04, 10.907, 3.847], [9.736, 2.373, 3.083], [6.636, 6.411, 4.368], [6.614, 7.591, 10.41], [5.994, 2.934, 9.168], [2.006, 7.983, 9.977], [2.484, 0.009, 9.55], [0.303, 5.041, 2.078], [1.668, 4.524, 9.01], [0.416, 3.318, 4.438], [1.277, 10.429, 11.36], [8.738, 11.233, 5.303], [7.783, 7.054, 1.777], [11.305, 7.301, 8.883], [10.396, 10.181, 10.982], [1.836, 9.284, 4.356], [3.674, 9.545, 9.236], [7.498, 4.217, 2.18], [9.529, 0.204, 8.111], [7.474, 2.922, 4.974], [8.717, 9.354, 8.316], [7.119, 9.794, 1.089], [9.246, 3.087, 9.238], [1.332, 1.272, 0.685], [7.188, 2.302, 7.258], [0.196, 2.594, 9.968], [5.165, 0.165, 0.74], [0.373, 1.371, 2.946], [6.014, 8.597, 5.586], [2.216, 7.605, 1.999], [1.012, 1.041, 8.13], [7.158, 4.729, 11.118], [4.995, 8.952, 2.971], [5.433, 5.335, 8.717], [0.488, 6.844, 4.709], [9.929, 10.053, 1.861], [2.053, 6.866, 6.775], [3.635, 6.21, 10.011], [10.208, 1.926, 6.41], [2.513, 4.135, 4.781], [9.562, 8.088, 11.193], [5.567, 9.231, 7.884], [3.522, 1.489, 11.098], [8.78, 8.685, 4.036], [11.086, 9.636, 6.44], [1.767, 3.022, 7.04]]}}, "run_times": ["melt and quenches on learned NEPs in LAMMPS, and an anneal on PET-MAD-S 1.6, 6 runs (100 atoms): 3,416 to 4,203 s each on 4 vCPUs (AMD EPYC).", "r²SCAN+rVV10 relaxation in VASP, 6 runs (100 atoms): 456 to 917 s each on 16 vCPUs (AMD EPYC).", "r²SCAN response to a field in VASP, 3 runs (100 atoms): 1,260 to 1,708 s each on 16 vCPUs (AMD EPYC, Intel Xeon).", "r²SCAN+rVV10 force constants in VASP, 3 runs (100 atoms): 496 to 1,601 s each on 16 vCPUs (AMD EPYC).", "r²SCAN+rVV10 elastic constants in VASP, 6 runs (100 atoms): 730 to 1,356 s each on 16 vCPUs (AMD EPYC).", "HSE06 levels in VASP, 4 runs (100 atoms): 131 to 161 s each on 16 vCPUs (AMD EPYC).", "r²SCAN optical spectrum in VASP, 4 runs (100 atoms): 356 to 920 s each on 16 vCPUs (AMD EPYC).", "r²SCAN response to a field in VASP, with no result: 54 s on 16 vCPUs (AMD EPYC)."]}